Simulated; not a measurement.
{"formula": "BaZn3Sb3", "space_group": "P6_3/m", "property": "optical response and colour of a metal", "method": {"name": "r²SCAN+rVV10", "program": "dft", "known_error": "In our tests on 21 metals, its reflectance near 633 nm missed the measured one by 4 percentage points in the median, but by 19 to 28 in copper, TiN and AuAl₂, and in an earlier test by 38 in VN."}, "notes": ["The spectrum is that of independent particles, without local fields or spin–orbit coupling. The free electrons' damping isn't calculated, but taken as 0.1 eV. The transitions between bands are smeared by 0.1 eV, and their lifetimes, which would smooth peaks and dips, are left out.", "A reflectance is a flat surface's at normal incidence, and the colour is that of its mirror reflection in daylight. They and ε are means over polarisations. The film is free-standing and has that mean ε, and the sunlight is AM1.5G. The sphere is far smaller than the wavelength, and a value for a range is a mean over photon energy.", "The lowest plasmon is taken as the first energy at which ε₁ rises through zero with an ε₂ under 2, or under 5 if that zero is sharp. The strongest peak of energy loss can lie far higher. Over 8 eV ε₁ often grazes zero, so the plasmon can be many eV wide, and another zero could have counted. Its energy hasn't been tested against measurement."], "values": {"unscreened_plasma_energy_of_free_electrons_eV": 2.24, "least_unscreened_plasma_energy_over_polarisations_eV": 2.06, "polarisation_of_plasmon_and_onset": "along c", "lowest_plasmon_eV": 11.9, "interband_onset_eV": null, "reflectance_percent": {"450 nm": 44, "550 nm": 34, "633 nm": 30, "650 nm": 28}, "permittivity_at_633_nm": {"ε1": 11, "ε2": 4.0}, "interband_ε2": {"0.5 eV": 18, "0.75 eV": 13, "1 eV": 9.3, "1.25 eV": 8.7, "1.5 eV": 5.5, "2 eV": 4.4, "3 eV": 15, "5 eV": 7.4}, "colour_CIELAB": {"L*": 65, "a*": 0, "b*": -11, "C*": 11}, "sunlight_absorbed_by_an_opaque_piece_percent": 64, "daylight_through_a_10_nm_film_percent": 46, "width_of_hyperbolic_range_eV": 0.0, "absorption_of_a_small_sphere_in_water_um2_per_um3": {"400 to 700 nm": 7.3, "700 to 1350 nm": 8.1}, "mean_interband_ε2_from_800_to_2500_nm": 10}, "structure": {"cell": {"a": 10.4, "c": 4.574}, "sites": [["Ba", "2c", "1/3", "2/3", 0.25], ["Zn", "6h", 0.4044, 0.0625, 0.25], ["Sb", "6h", 0.3975, 0.3144, 0.25]], "relaxed_in": "r²SCAN+rVV10", "starting_structure": "a calculated one from the Alexandria database"}, "ground_state": {"method": "r²SCAN+rVV10", "program": "dft", "energy_above_hull_meV_per_atom": 103, "magnetic_order": "none"}, "notes_on_the_results": {"notes": ["The free electrons' plasma energy is 2.24 eV (2.1 across c and 2.6 along c). The plasmon is given for light polarised along c, where the crystal conducts best. That polarisation's ε₁ first rises through zero at 0.58 eV, but with an ε₂ of 19 that is too damped to count as a plasmon. The lowest zero that is sharp, or has little loss, is the plasmon at 11.90 eV.", "Up to 8 eV, the mean ε₂ of the transitions between bands has a local peak of 19 at 3.2 eV. For light polarised along c, the ε₂ of the transitions between bands is already over 1 at 0.3 eV, the lowest energy that is looked at, so no onset is given. A clear window, in which it stays under 1 just above the plasmon, is looked for only where the plasmon lies under 5 eV.", "At 633 nm, depending on the polarisation, it reflects 27% across c and 35% along c, a contrast of 8 points.", "Between 0.5 and 5 eV, a small sphere of it in water absorbs with its most prominent peak at 1.52 eV, where its cross-section for each volume is 10 μm² per μm³ and ε is 2.3 + 6.7i for the polarisation that absorbs most. By 5 eV that cross-section has risen further, to 70. The sphere's plasmon needs ε₁ near −3.5 and a small ε₂.", "From 3.36 eV to 3.97 eV, ε₁ is negative for one polarisation and positive for another, and that is the widest of several such stretches. But to count as hyperbolic it has to be larger in size than ε₂ in both, and no such range is 0.05 eV wide. Within that stretch it comes nearest at 3.60 eV, where ε is 4.5 + 12i across c and −5.7 + 18i along c."]}, "run_times": {"this_property": ["r²SCAN+rVV10 single point with independent-particle optics (14 atoms, 250 k-points, 217 bands, k·p interpolation between the k-points): 66 s on 16 vCPUs (Intel Xeon)."]}}